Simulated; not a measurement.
{"material": "amorphous Ge₁₇Se₅₅Te₂₈", "nominal_atomic_percent": {"Ge": 17.0, "Se": 55.0, "Te": 28.0}, "how_its_cells_were_made": "A learned potential (a NEP) cooled 6 melts of about 100 atoms (starting temperature 1200 K) at 0.7 K/ps, under 0.3 GPa, and another, PET-MAD, annealed them. VASP, in r²SCAN+rVV10 without spin, then relaxed each glass's atoms and volume at 0 K. The melts were cooled under a load, which was chosen to bring six trial glasses near their measured densities. So fast a quench leaves more disorder than a real glass has, and the composition may really crystallise or unmix.", "cell": "Number 5 of 6. One cell's values scatter about the glass's.", "atoms_in_the_cell": {"Ge": 17, "Se": 55, "Te": 28}, "structure": {"method": "A learned potential's quench, last relaxed in r²SCAN+rVV10 by our DFT code.", "cubic_cell_side_angstrom": 14.803, "positions_angstrom": {"Ge": [[10.67, 5.54, 6.3], [1.47, 4.68, 3.33], [6.93, 11.87, 8.47], [8.69, 3.79, 3.68], [9.21, 12.67, 14.25], [13.01, 6.37, 8.63], [1.21, 10.32, 8.44], [1.51, 7.21, 0.85], [0.08, 1.63, 2.02], [2.07, 3.72, 14.78], [1.19, 1.93, 5.42], [9.07, 12.72, 5.7], [7.27, 0.46, 7.3], [10.14, 5.62, 0.94], [4.16, 9.8, 9.24], [11.63, 10.22, 4.96], [11.72, 7.74, 3.24]], "Se": [[10.23, 4.5, 12.46], [14.2, 3.8, 2.66], [11.22, 12.56, 4.71], [8.81, 2.6, 12.4], [9.22, 11.66, 7.81], [5.96, 2.38, 6.79], [10.06, 11.09, 1.01], [3.85, 3.7, 13.19], [2.86, 11.21, 5.4], [6.9, 10.15, 13.93], [11.15, 7.54, 9.6], [3.8, 7.43, 0.26], [13.66, 14.16, 9.98], [11.23, 9.31, 13.05], [7.37, 13.06, 2.69], [8.73, 4.12, 6.02], [6.71, 2.61, 3.09], [14.14, 10.13, 9.78], [2.48, 8.28, 8.5], [9.81, 7.42, 7.43], [4.09, 12.05, 1.91], [13.78, 7.87, 6.86], [7.44, 11.55, 4.48], [8.62, 0.53, 9.24], [6.06, 9.74, 7.85], [1.86, 0.81, 3.39], [12.08, 5.7, 4.36], [1.94, 4.19, 5.61], [9.83, 8.85, 4.16], [9.04, 6.09, 13.69], [0.65, 5.54, 14.21], [13.09, 0.1, 2.31], [6.87, 12.19, 10.8], [5.29, 6.35, 3.87], [10.61, 10.54, 11.1], [9.88, 0.05, 0.12], [8.88, 0.28, 5.57], [10.65, 2.55, 3.23], [2.94, 11.85, 9.05], [1.11, 7.03, 3.19], [13.66, 1.56, 5.52], [0.62, 10.87, 6.17], [8.55, 5.94, 2.65], [3.28, 4.01, 1.98], [0.69, 1.79, 14.54], [11.86, 7.27, 0.95], [13.3, 9.53, 3.42], [4.5, 9.6, 11.56], [12.57, 9.88, 7.19], [5.12, 6.0, 7.55], [12.17, 4.36, 7.69], [5.69, 13.5, 7.28], [0.16, 9.05, 0.25], [6.82, 12.52, 14.12], [14.52, 5.79, 10.27]], "Te": [[12.43, 14.12, 14.73], [4.96, 8.33, 2.34], [8.01, 9.49, 1.3], [14.66, 11.57, 12.22], [5.12, 1.7, 14.22], [7.42, 2.61, 0.53], [4.1, 1.91, 8.55], [0.41, 8.89, 12.46], [2.05, 0.29, 7.26], [2.41, 14.54, 11.31], [3.76, 7.29, 5.79], [1.9, 11.49, 2.97], [12.67, 7.42, 12.03], [5.43, 7.24, 11.76], [11.0, 3.18, 0.78], [1.49, 2.39, 11.08], [0.53, 12.63, 14.77], [5.16, 14.25, 2.92], [14.39, 13.87, 5.85], [7.99, 7.51, 10.79], [2.96, 13.62, 13.83], [7.96, 5.2, 9.27], [10.59, 12.9, 12.05], [13.67, 1.91, 10.22], [12.46, 13.56, 7.83], [3.49, 4.63, 8.94], [6.81, 14.77, 10.9], [6.74, 3.61, 11.15]]}}, "density": {"method": "The volume that VASP's r²SCAN+rVV10 gave after the learned potential's quench.", "known_error": "It was about 4% under the measured density in 32 chalcogenide glasses and films.", "g_per_cm3": 4.68}, "thermal_conductivity": {"method": "Calculated by the harmonic theory of Allen and Feldman, in r²SCAN+rVV10 without spin, by our plane-wave PAW DFT code. That relaxed the cell's atoms again at its volume, to 0.003 eV/Å, and found its force constants by perturbation theory, at 300 eV and Γ. They were interpolated to 4×4×4 wavevectors, with the long-ranged forces of the Born charges. A mode's diffusivity sums its couplings to the others by the heat flux, and we gave that sum's delta function a Gaussian's standard deviation of 0.33 meV, which is four spacings of the lower half of the modes. The modes have Bose–Einstein statistics, and the structure is frozen at every temperature. Anharmonicity, the long free paths of sound waves, any electrons' heat and a film's interfaces are left out.", "known_error": "It usually reads low, and it failed its check on changes. For about 35 chalcogenide glasses and films at room temperature, it gave a median of about 0.75 of the measured value, and 0.6 to 1.15 for eight in ten. Most bulk selenides read about 0.7, as did Ge₂Sb₂Te₅, the best-measured film, while one laboratory's films and two Te-rich glasses mostly read high. It followed the changes among bulk Ge–Ga–Se glasses, but among like tellurides it did worse than assuming none. Other temperatures are unchecked, and many such glasses soften or crystallise below 600 K.", "at_300_k_w_per_m_k": 0.118, "along_x_y_and_z_at_300_k_w_per_m_k": [0.105, 0.112, 0.137], "by_temperature_w_per_m_k": {"100 K": 0.11, "150 K": 0.114, "200 K": 0.116, "250 K": 0.117, "300 K": 0.118, "400 K": 0.119, "500 K": 0.119, "600 K": 0.119}}, "dielectric_response": {"method": "Perturbation theory in r²SCAN+rVV10 by our DFT code, on one shifted k-point, with the ions' part from the harmonic modes at Γ. One soft mode can dominate that part in a cell.", "known_error": "These weren't checked against measurements, and defect levels in a quenched cell's gap can inflate them. In 99 chalcogenide cells the electronic constant was a median 6% above that of a method in VASP, and the static one 9%. In this cell, the program warned that the k-points may be too few for this response.", "electronic_dielectric_constant": 8.99, "static_dielectric_constant": 13.9, "mean_born_charges_e": {"Ge": 2.55, "Se": -1.11, "Te": 0.64}}, "run_times": ["r²SCAN+rVV10 relaxation, perturbation theory with a field and Allen–Feldman sums in our DFT code (100 atoms): 3,052 s on 16 vCPUs (AMD EPYC)."]}